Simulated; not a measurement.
{"formula": "NbCr2", "space_group": "Fd-3m", "property": "relaxed structure and ground state", "method": {"name": "LAK", "program": "VASP 6.6.1", "in_general": "The crystal is relaxed with density functional theory in VASP, a plane-wave PAW code, using LAK, a meta-GGA functional, with spin. DFT starts from a learned potential's guess (PET-MAD or PET-OMat) where that lies near the starting structure, and from the starting structure too where the guess goes far. A few collinear magnetic orders are tried wherever a moment survives, and the relaxation keeps the starting symmetry unless such an order lowers it. All this is at 0 K, for perfectly ordered crystals, without zero-point energy, spin–orbit coupling, a Hubbard U or long-range dispersion forces. VASP gives the energies, forces and stresses, and our own optimiser moves the atoms and the cell, with the stress corrected for the finite cutoff."}, "values": {"volume_Å3_per_atom": 15.65, "density_g_per_cm3": 6.96, "formation_energy_eV_per_atom": 0.234, "band_gap_eV": 0.0, "magnetic_order": "antiferromagnetic", "net_spin_moment_μB_per_formula_unit": 0.0, "largest_atomic_spin_moment_μB": 2.46}, "structure": {"origin_choice": 2, "cell": {"a": 7.215}, "sites": [["Nb", "8a", 0.125, 0.125, 0.125], ["Cr", "16d", 0.5, 0.5, 0.5]], "relaxed_in": "LAK", "starting_structure": "a measured one from the Crystallography Open Database", "before_relaxation": {"space_group": "Fd-3m", "origin_choice": 2, "cell": {"a": 6.974}, "sites": [["Nb", "8a", 0.125, 0.125, 0.125], ["Cr", "16d", 0.5, 0.5, 0.5]]}}, "measured": ["Measured at an unlisted temperature: a = 6.974 Å (Izvestiya Akademii Nauk SSSR, Neorganicheskie Materialy 1, 2205, 1965; COD 1524739). The relaxed volume is 10.7% larger."], "notes_on_the_results": {"notes": ["Relaxed NbCr₂: space group Fd-3m, 6 atoms in the primitive cell, 15.65 Å³ per atom, 6.96 g/cm³", "Neighbours: Nb has 12 Cr at 2.99 Å and 4 Nb at 3.12 Å. Cr has 6 Cr at 2.55 Å and 6 Nb at 2.99 Å [icosahedron].", "Formation energy: 0.234 eV per atom, from bcc Nb (space group Im-3m) and antiferromagnetic bcc Cr (space group Im-3m).", "Magnetism: antiferromagnetic, with no net moment. Spins are opposed in 2/3 of the Cr–Cr pairs at 2.55 Å. The moments within atomic spheres, whose radii are about 0.4 of each atom's shortest bond and so grow with it, are Cr ±2.46 μB.", "This is the lowest state found from 18 collinear starts. On one structure close to the final one, rougher runs with fewer k-points give the states these energies in meV per Cr, by the share of Cr–Cr pairs that are opposed: this order (2/3 at 2.55 Å and 1/3 at 4.42 Å), −212; 2/3 at 2.55 Å and 2/3 at 4.42 Å, −194; 1/3 at 2.55 Å and 2/3 at 4.42 Å (1.7 μB on Cr), −35; 1/4 at 2.55 Å and half at 4.42 Å (0.6 to 1.7 μB on Cr), −23; parallel on Cr with Nb opposed (0.2 μB on Cr), 0. With each relaxed and with the full k-points, this state lies 117 meV per Cr below the state without moments.", "This order strains the crystal by up to 1.8% and shifts atoms by up to 0.04 Å, which is averaged out in the structure above.", "Band gap (LAK): none, so it is a metal. The density of states at the Fermi level, averaged over about 0.1 eV, is 1.00 per eV per atom."]}, "run_times": {"this_calculation": ["VASP, LAK single point, 22 runs: from 86 s (6 atoms, 4×4×4 k-mesh, spin-polarised, light settings) to 72 min (12 atoms, 216 k-points, spin-polarised, light settings) on 4 vCPUs, summing to 4.6 h.", "VASP, LAK single point, 4 runs (spin-polarised): from 4.0 min (6 atoms, 8×8×8 k-mesh) to 76 min (12 atoms, 256 k-points, light settings) on 16 vCPUs, summing to 1.8 h.", "The learned potential PET-OMat, finite-difference Hessian to precondition DFT's relaxation, 8 runs: from 6 s to 10 s (both of those: 6 atoms) on 4 vCPUs (AMD EPYC), summing to 67 s.", "VASP, LAK relaxation, 4 runs (6 atoms, 6×6×6 k-mesh, spin-polarised): from 7.8 min (4 steps) to 71 min (5 steps) on 4 vCPUs, summing to 1.9 h.", "VASP, LAK relaxation, 4 runs (spin-polarised): from 12 min (6 atoms, 8×8×8 k-mesh, 5 steps) to 52 min (12 atoms, 108 k-points, 5 steps) on 16 vCPUs (AMD EPYC), summing to 1.8 h.", "VASP, LAK single point with band energies (12 atoms, 256 k-points, bands at 72 k-points, spin-polarised): 26 min on 16 vCPUs (AMD EPYC).", "Together these used 90 vCPU-hours."]}}